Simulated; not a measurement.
{"formula": "C13H24OS2", "space_group": "P2_1", "property": "Bader charges", "method": {"name": "r²SCAN+rVV10, with Bader's analysis of the density", "program": "our DFT code", "known_error": "In our tests on over 100 crystals, our DFT code's and VASP's mean charges of an element differed by 0.01 e in the median, and by about 0.3 e at most, in perchlorates, where our DFT code's match a calculation with all the electrons."}, "notes": ["Sites are numbered by element in the order of the structure's list, and are given only where an element's atoms differ by 0.05 e or more.", "A Bader charge is not an oxidation state: in a salt it's usually smaller, and in an alloy it also counts how the atoms share the space.", "Our own script averages the atoms' charges, and gives any maximum of the density on a bond between two like atoms of a non-metal or metalloid to those atoms.", "The remaining notes are on the crystal's structure and ground state.", "In a crystal of molecules, the gap in r²SCAN+rVV10 was typically 35 to 45% narrower than by G₀W₀ in our tests."], "values": {"mean_charges_e": {"C": -0.02, "H": 0.02, "O": -1.33, "S": 0.6}, "charges_of_unlike_sites_e": {"C1": 0.06, "C2": -0.02, "C3": -0.03, "C4": -0.11, "C5": 0.03, "C6": 0.02, "C7": 0.03, "C8": -0.18, "C9": -0.14, "C10": 0.02, "C11": -0.02, "C12": 0.01, "C13": 0.07, "H1": 0.0, "H2": 0.0, "H3": -0.01, "H4": 0.0, "H5": 0.02, "H6": 0.01, "H7": 0.07, "H8": 0.0, "H9": 0.0, "H10": 0.0, "H11": 0.01, "H12": 0.06, "H13": 0.07, "H14": 0.01, "H15": -0.01, "H16": 0.04, "H17": 0.02, "H18": 0.02, "H19": -0.01, "H20": 0.0, "H21": 0.05, "H22": 0.0, "H23": -0.02, "H24": 0.03, "S1": -0.04, "S2": 1.24}, "mean_basin_volumes_Å3": {"C": 8.2, "H": 6.6, "O": 17.7, "S": 20.3}}, "structure": {"cell": {"a": 7.872, "b": 6.598, "c": 12.738, "beta": 97.78}, "sites": [["C", "2a", 0.0534, 0, 0.3018], ["C", "2a", 0.0745, 0.8481, 0.3933], ["C", "2a", 0.1163, 0.6124, 0.6977], ["C", "2a", 0.1914, 0.4876, 0.0288], ["C", "2a", 0.2148, 0.1357, 0.3086], ["C", "2a", 0.2181, 0.3007, 0.3934], ["C", "2a", 0.2216, 0.3214, 0.951], ["C", "2a", 0.2612, 0.2281, 0.2043], ["C", "2a", 0.3386, 0.1527, 0.9991], ["C", "2a", 0.3912, 0.4067, 0.4136], ["C", "2a", 0.3818, 0.095, 0.6701], ["C", "2a", 0.4362, 0.3308, 0.2274], ["C", "2a", 0.4421, 0.496, 0.312], ["H", "2a", 0.0312, 0.2394, 0.6158], ["H", "2a", 0.0454, 0.9124, 0.2282], ["H", "2a", 0.0732, 0.9249, 0.4693], ["H", "2a", 0.1192, 0.6903, 0.6222], ["H", "2a", 0.0983, 0.2583, 0.9162], ["H", "2a", 0.1412, 0.7238, 0.7612], ["H", "2a", 0.0996, 0.5978, 0.9903], ["H", "2a", 0.118, 0.4126, 0.3687], ["H", "2a", 0.1944, 0.7638, 0.3968], ["H", "2a", 0.1869, 0.2322, 0.4664], ["H", "2a", 0.2221, 0.5038, 0.7069], ["H", "2a", 0.2826, 0.3872, 0.8866], ["H", "2a", 0.3077, 0.571, 0.0587], ["H", "2a", 0.324, 0.0344, 0.3332], ["H", "2a", 0.2844, 0.9876, 0.635], ["H", "2a", 0.3475, 0.0326, 0.9409], ["H", "2a", 0.3487, 0.6124, 0.2818], ["H", "2a", 0.3449, 0.1507, 0.7446], ["H", "2a", 0.3887, 0.5252, 0.4737], ["H", "2a", 0.382, 0.2247, 0.6168], ["H", "2a", 0.4687, 0.2054, 0.026], ["H", "2a", 0.4745, 0.3973, 0.1559], ["H", "2a", 0.4901, 0.2978, 0.4462], ["H", "2a", 0.4699, 0.7121, 0.7465], ["O", "2a", 0.4194, 0.8835, 0.1495], ["S", "2a", 0.0925, 0.3946, 0.1401], ["S", "2a", 0.2684, 0.0144, 0.109]], "relaxed_in": "r²SCAN+rVV10", "starting_structure": "a measured one from the Crystallography Open Database"}, "ground_state": {"method": "r²SCAN+rVV10", "program": "our DFT code", "energy_above_hull_meV_per_atom": 85, "magnetic_order": "none"}, "notes_on_the_results": {"notes": ["The remaining notes are on the crystal's structure and ground state.", "Its volume ends 5% smaller than in the measured structure from which it began. The calculation leaves out thermal and zero-point expansion."]}, "run_times": {"this_property": ["Our DFT code, r²SCAN+rVV10 single point with Bader charges (80 atoms, 60 k-points): 53 s on 16 vCPUs (Intel Xeon)."]}}